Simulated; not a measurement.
{"formula": "RbScVBr6", "space_group": "P-31c", "property": "effective masses", "method": {"name": "r²SCAN+U+rVV10 without spin–orbit coupling or phonons, as the bare bands' conductivity masses, averaged over each edge's carriers at 300 K", "program": "The DFT code and BoltzTraP2 26.3.1"}, "notes": ["A carrier's mass is the harmonic mean over directions.", "The distance to the next band is the least at one k-point, among the states within 0.1 eV of the edge.", "A density-of-states mass is that of one band with both spins which would hold as many carriers.", "The moments are held in their order, which a real crystal may have lost at 300 K. Another order, even of nearly the same energy, can halve or double a heavy mass.", "Values are capped at 50 mₑ. A heavier mass is only rough, and the interpolation's noise can make it far too light.", "These masses can depend strongly on the U, and with the same U two codes differed by a quarter in one of our tests. Real carriers in such a crystal may hop as small polarons, which are left out.", "The remaining notes are on the crystal's structure and ground state.", "In our tests on five chlorides and bromides, the gap in r²SCAN with a U was up to 1.5 eV too narrow.", "r²SCAN+U+rVV10 can choose the wrong magnetic order, or give one to a crystal that really has none."], "caution": "Some of these results are doubtful; see the notes after them.", "structure": {"cell": {"a": 6.788, "c": 15.26}, "sites": [["Rb", "2b", 0, 0, 0], ["Sc", "2c", "1/3", "2/3", 0.25], ["V", "2d", "2/3", "1/3", 0.25], ["Br", "12i", 0.0003, 0.3637, 0.6503]], "relaxed_in": "r²SCAN+U+rVV10 (U = 1 eV on V)", "starting_structure": "a calculated one from the Alexandria database"}, "values": {"electron_mass_mₑ": 28, "electron_masses_by_direction_mₑ": {"in the ab plane": 22, "along c": "over 50"}, "electron_density_of_states_mass_mₑ": 10, "effective_density_of_conduction_states_at_300_K_per_cm3": 8.4e+20, "conduction_bottom_at": "Γ", "distance_to_the_next_conduction_band_of_its_spin_eV": 0.0, "distance_to_the_conduction_bottom_of_the_other_spin_eV": 0.03, "hole_mass_mₑ": 50, "hole_masses_by_direction_mₑ": {"in the ab plane": 37, "along c": "over 50"}, "hole_density_of_states_mass_mₑ": 16, "effective_density_of_valence_states_at_300_K_per_cm3": 1.7e+21, "valence_top_at": "M", "distance_to_the_next_valence_band_of_its_spin_eV": 0.0, "distance_to_the_valence_top_of_the_other_spin_eV": 1.6}, "ground_state": {"method": "r²SCAN+U+rVV10", "program": "dft", "energy_above_hull_meV_per_atom": 35, "magnetic_order": "ferromagnetic", "kind_of_order_is_decided_in_this_method": false}, "notes_on_the_results": {"notes": ["Electrons, whose edge lies at Γ: 21.6 mₑ in the ab plane and 66 along c, with a harmonic mean of 27.8. Their density-of-states mass, that of one band with both spins which would hold as many carriers as all their valleys do, is 10.4 mₑ. At the edge's own wavevector, the next band of its spin lies 0.03 eV higher. Among the states within 0.1 eV of the edge, that vertical distance falls to zero. The other spin's edge lies about 0.03 eV higher.", "Holes, whose edge lies at M: 36.7 mₑ in the ab plane and 170 along c, with a harmonic mean of 49.8. Their density-of-states mass, that of one band with both spins which would hold as many carriers as all their valleys do, is 16.5 mₑ. At the edge's own wavevector, the next band of its spin lies 0.02 eV lower. Among the states within 0.1 eV of the edge, that vertical distance falls to zero. The other spin's edge lies about 1.60 eV lower.", "HSE06 puts the conduction bottom at M, so the electrons' masses may differ from these.", "A check of the slopes at some points suggests that the interpolation makes the electrons about 12% too heavy.", "A check of the slopes at some points suggests that the interpolation makes the holes about 13% too heavy.", "The remaining notes are on the crystal's structure and ground state.", "The magnetic order is undecided, since the lowest states are too close to rank with confidence."], "on_the_method": {"known_error": "We have no test on magnets or on bands as narrow as its electrons' and holes', whose masses depend strongly on the functional and the U, and whose real carriers often hop as small polarons."}}, "run_times": {"this_property": ["r²SCAN+U+rVV10 single point with band energies, 5 runs (18 atoms, 75 k-points, spin-polarised): from 6 s (bands at 1 k-point) to 3.9 min (bands at 320 k-points) on 16 vCPUs, summing to 8.1 min.", "BoltzTraP2, band interpolation and Boltzmann transport (18 atoms, 18 bands, 31 irreducible k-points): 4 s on 4 vCPUs (AMD EPYC).", "Together these used 2.2 vCPU-hours."]}}